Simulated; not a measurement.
{"formula": "CaAu2Ga", "space_group": "Pnma", "property": "plasma frequency and Fermi velocity", "method": {"name": "r²SCAN", "program": "The DFT code and BoltzTraP2 26.3.1", "known_error": "In our tests on 28 metals, its plasma frequencies missed the measured ones by 13% in the median and were mostly too high, most of all in the magnets Fe and FeSn, at 1.7 and 2.6 times the measured."}, "notes": ["BoltzTraP2 interpolated the bands from 5408 irreducible k-points. The sums over the Fermi surface are at 300 K, without spin–orbit coupling. The plasma frequency is Drude's, unscreened. All electrons are taken to have one mean free path λ, which isn't calculated. Correlations that make electrons heavier are left out."], "structure": {"cell": {"a": 7.623, "b": 7.207, "c": 5.919}, "sites": [["Ca", "4c", 0.0245, 0.25, 0.1485], ["Au", "8d", 0.186, 0.0525, 0.5795], ["Ga", "4c", 0.3745, 0.25, 0.8586]], "relaxed_in": "r²SCAN", "starting_structure": "a calculated one from the Open Quantum Materials Database"}, "values": {"plasma_frequency_eV": 3.43, "rms_fermi_velocity_1e5_m_per_s": 5.93, "resistivity_times_mean_free_path_1e-16_ohm_m2": 26.6, "lowest_plasma_frequency_eV": 2.4, "highest_plasma_frequency_eV": 4.42, "resistivity_times_mean_free_path_along_best_axis_1e-16_ohm_m2": 17.2, "resistivity_times_mean_free_path_along_worst_axis_1e-16_ohm_m2": 44.2}, "ground_state": {"method": "r²SCAN", "program": "dft", "energy_above_hull_meV_per_atom": 0, "magnetic_order": "none"}, "notes_on_the_results": {"notes": ["The plasma frequency is 4.42 eV along b, 3.18 along c and 2.40 along a, with a root mean square of 3.43. On their own k-mesh, these sums have 0.26 states per eV and atom at the Fermi level.", "The resistivity times λ is 17.2 × 10⁻¹⁶ Ω m² along b, 31.1 along c and 44.2 along a, with a harmonic mean of 26.6."]}, "run_times": {"this_property": ["r²SCAN single point with band energies, 19 runs (16 atoms, 160 k-points): from 16 s (bands at 54 k-points) to 2.0 min (bands at 777 k-points) on 16 vCPUs, summing to 15 min.", "BoltzTraP2, band interpolation and Boltzmann transport, 5 runs (16 atoms): from 3 s (7 bands, 54 irreducible k-points) to 23 s (7 bands, 1,971 irreducible k-points) on 4 vCPUs (AMD EPYC), summing to 41 s.", "BoltzTraP2, band interpolation and Boltzmann transport (16 atoms, 9 bands, 5,408 irreducible k-points): 1.8 min on 32 vCPUs (AMD EPYC).", "Together these used 5.0 vCPU-hours."]}}